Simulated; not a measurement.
{"formula": "Ba2Mn2F11", "space_group": "P3_2", "property": "band gap", "method": {"name": "HSE06, without phonons or spin–orbit coupling", "program": "dft", "known_error": "In our tests on 44 magnetic insulators of 3d metals, HSE06 missed the measured gap, mostly an edge of absorption, by 0.7 eV on average, and was usually too wide."}, "notes": ["Excitations within a partly filled d shell can absorb light far below this gap.", "The remaining notes are on the crystal's structure and ground state.", "r²SCAN+U can choose the wrong magnetic order, or give one to a crystal that really has none."], "caution": "The crystal's structure or ground state is in some doubt; see the notes after the results.", "structure": {"cell": {"a": 7.483, "c": 13.639}, "sites": [["Ba", "3a", 0.033, 0.1824, 0], ["Ba", "3a", 0.0818, 0.4765, 0.5084], ["Mn", "3a", 0.133, 0.7345, 0.092], ["Mn", "3a", 0.4445, 0.1606, 0.5871], ["F", "3a", 0.053, 0.25, 0.6619], ["F", "3a", -0.0123, 0.757, 0.505], ["F", "3a", 0.0238, 0.2505, 0.328], ["F", "3a", 0.2194, 0.1723, 0.8274], ["F", "3a", 0.1518, 0.4783, 0.8596], ["F", "3a", 0.3074, 0.6683, 0.0285], ["F", "3a", 0.4748, 0.368, 0.6718], ["F", "3a", 0.2853, 0.2142, 0.5056], ["F", "3a", 0.5476, 0.5894, 0.834], ["F", "3a", 0.5999, 0.0959, 0.6646], ["F", "3a", 0.6573, 0.3283, 0.1912]], "relaxed_in": "r²SCAN+U (U = 1.7 eV on Mn)", "starting_structure": "a calculated one from the Materials Project"}, "values": {"band_gap_eV": 2.84, "gap_type": "direct", "valence_top_at": "Γ", "conduction_bottom_at": "Γ", "least_direct_gap_eV": 2.84, "sizes_of_the_largest_moments_within_atomic_spheres_μB": {"Mn": 3.23}}, "ground_state": {"method": "r²SCAN+U", "program": "dft", "energy_above_hull_meV_per_atom": 67, "band_gap_eV": 1.43, "magnetic_order": "ferromagnetic", "kind_of_order_is_decided_in_this_method": false}, "notes_on_the_results": {"notes": ["Both edges belong to the majority spin.", "The remaining notes are on the crystal's structure and ground state.", "The crystal's relaxation moved far from the starting structure.", "The magnetic order is undecided, since the lowest states are too close to rank with confidence."]}, "run_times": {"this_property": ["HSE06 single point with band energies (45 atoms, 12 k-points, bands at 5 k-points, spin-polarised): 2.5 min on 32 vCPUs (AMD EPYC)."]}}